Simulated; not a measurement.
{"formula": "MgCd2UO6", "space_group": "P2_1/c", "property": "effective masses", "method": {"name": "r²SCAN without spin–orbit coupling or phonons, as the bare bands' conductivity masses, averaged over each edge's carriers at 300 K", "program": "The DFT code and BoltzTraP2 26.3.1"}, "notes": ["A carrier's mass is the harmonic mean over directions.", "The distance to the next band is the least at one k-point, among the states within 0.1 eV of the edge.", "A density-of-states mass gives the effective density of states at 300 K, and can lie under the conductivity mass where a band isn't parabolic.", "Values are capped at 50 mₑ. A heavier mass is only rough, and the interpolation's noise can make it far too light.", "In reality an actinide's 5f bands are much changed by spin–orbit coupling and by correlation, which are left out, so the figures for any edge that is made of them are only a rough guide.", "Coordinates of k are in the reciprocal axes of the conventional cell.", "The remaining notes are on the crystal's structure and ground state.", "Where empty 5f levels set the gap, that in r²SCAN can be far narrower than a hybrid functional's, and we haven't tested it against measurement.", "With spin–orbit coupling a gap in r²SCAN is usually too narrow, so it needn't be nearer the real one than the gap without."], "caution": "Some of these results are doubtful; see the notes after them.", "values": {"electron_mass_mₑ": "over 50", "electron_masses_by_direction_mₑ": {"along b": 34, "at 22° from the normal to the bc plane": 43, "at 2° from [10−1]": "over 50"}, "electron_density_of_states_mass_mₑ": 26, "effective_density_of_conduction_states_at_300_K_per_cm3": 3.3e+21, "conduction_bottom_at": "Γ", "distance_to_the_next_conduction_band_eV": 0.0, "hole_mass_mₑ": 1.8, "hole_masses_by_direction_mₑ": {"at 7° from the normal to the bc plane": 1.3, "along b": 1.4, "at 7° from c": 4.4}, "hole_density_of_states_mass_mₑ": 2.0, "effective_density_of_valence_states_at_300_K_per_cm3": 6.9e+19, "valence_top_at": "zone-boundary point k = (0.5, 0, 0)", "distance_to_the_next_valence_band_eV": 0.09}, "structure": {"cell": {"a": 5.475, "b": 5.66, "c": 9.716, "beta": 124.13}, "sites": [["Mg", "2a", 0, 0, 0], ["Cd", "4e", 0.2401, 0.0484, 0.75], ["U", "2d", 0.5, 0, 0.5], ["O", "4e", 0.1304, 0.1921, 0.4401], ["O", "4e", 0.2526, 0.6945, 0.4383], ["O", "4e", 0.3618, 0.0575, 0.2491]], "relaxed_in": "r²SCAN", "starting_structure": "a calculated one from the Alexandria database"}, "ground_state": {"method": "r²SCAN", "program": "dft", "energy_above_hull_meV_per_atom": 11, "magnetic_order": "none"}, "notes_on_the_results": {"notes": ["The conduction band comes within 0.02 eV of its bottom at the zone-boundary point k = (0.5, 0, 0) too.", "Electrons, whose edge lies at Γ: 34.1 mₑ along b, 43.4 at 22° from the normal to the bc plane and 720 at 2° from [10−1], with a harmonic mean of 56. Their band comes within 0.02 eV of that edge at the zone-boundary point k = (0.5, 0, 0), where the gap counts as direct. Their density-of-states mass, with all bands and valleys, is 26.1 mₑ. At the edge's own wavevector, the next band lies 0.07 eV higher. Among the states within 0.1 eV of the edge, that vertical distance falls to zero.", "The gap of these bands, 1.97 eV, is well under HSE06's with spin–orbit coupling, 3.32, so their edges may be other states than the real ones, or have other shapes."], "on_the_method": {"known_error": "We have no test on bands as narrow as its electrons', whose masses depend strongly on the functional, and whose real carriers often hop as small polarons."}}, "run_times": {"this_property": ["r²SCAN single point with band energies, 5 runs (20 atoms, 36 k-points): from 16 s (bands at 194 k-points) to 34 s (bands at 320 k-points) on 16 vCPUs (Intel Xeon), summing to 1.9 min.", "r²SCAN single point with band energies (20 atoms, 36 k-points, bands at 12 k-points): 24 s on 4 vCPUs (Intel Xeon).", "BoltzTraP2, band interpolation and Boltzmann transport (20 atoms, 6 bands, 524 irreducible k-points): 22 s on 4 vCPUs (AMD EPYC).", "Together these used 33 vCPU-minutes."]}}